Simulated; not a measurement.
{"title": "H₂O breaking the Ge–Ge back bond of (*Ge)₃GeH, with a second H₂O as the proton's relay, on Ge(111), with one H on each top Ge atom", "sort": "cleavage of a back bond", "process": "chemical etching, by neutral molecules or atoms in a vacuum, with no ions, light or solvent", "equation": "(*Ge)₃GeH + H₂O(g) + H₂O(g) → (*Ge)₂GeH(OH) + *GeH + H₂O(g)", "notation": "A star marks an atom that is bound to the rest of the solid, a dot a dangling bond, and (g) one molecule or atom in the gas.", "surface": "Ge(111), with one H on each top Ge atom.", "molecules": ["H₂O, water"], "series": [{"series": "A molecule breaks one of a surface atom's bonds (the proton's relay: H₂O; the surface: Ge(111), with one H on each top Ge atom; the site: 1; the bond: to *Ge (a back bond); the atom's end groups: H; the atom's bonds to the solid: 3)", "what_changes": "the etchant", "here": "H₂O"}, {"series": "A molecule breaks one of a surface atom's bonds (the etchant: H₂O; the surface: Ge(111), with one H on each top Ge atom; the site: 1; the bond: to *Ge (a back bond); the atom's end groups: H; the atom's bonds to the solid: 3)", "what_changes": "the proton's relay", "here": "H₂O"}, {"series": "A molecule breaks one of a surface atom's bonds (the etchant: H₂O; the proton's relay: H₂O; the surface: Ge(111), with one H on each top Ge atom; the site: 1; the bond: to *Ge (a back bond); the atom's bonds to the solid: 3)", "what_changes": "the atom's end groups", "here": "H"}, {"series": "A molecule breaks one of a surface atom's bonds (the etchant: H₂O; the proton's relay: H₂O; the atom's end groups: H; the atom's bonds to the solid: 3; the kind of bond: one to the solid)", "what_changes": "the surface and its site, and where an atom has unlike bonds the one that breaks", "here": "Ge(111), with one H on each top Ge atom; site 1; (*Ge)₃GeH; bond to *Ge (a back bond)"}], "method": {"slab": "The slab was cut from the bulk crystal, with 3 bilayers and an H-capped back. The lowest bilayer and its H are held. For this record DFT relaxed all but the 27 held atoms of the slab's 72 (Ge₅₄H₁₈), in a periodic cell of 12.00 by 12.00 Å at 120° (1.25 nm²) that is 25 Å high. The cell's sides and the held atoms' places were set beforehand, with our DFT code, another plane-wave PAW code.", "dft": "Plane-wave PAW DFT in VASP 6.6.1, with a cutoff of 500 eV, a 2×2 mesh of k-points shifted from Γ by 0.5 and 0.5 of a step, Gaussian smearing of 0.01 eV and a dipole correction. Each gas is one molecule in a box, at the same cutoff. The PAW datasets are VASP's Ge_GW, Ge_d, H_GW and O_GW_new, whose projectors are applied in real space on slabs. Of an element's two, the one with the d shell as valence is for its atoms in the bonds that the search named, those that leave, those bound to N, O or F before the step, and a gas's. Structures were converged on r²SCAN+rVV10's own forces, to 0.03 eV/Å unless a doubt says otherwise, by our optimiser, in which a learned potential only chooses the next point. Each energy is then a single point from a fresh start, with its total moment held at a whole number. Where a closed shell on a slab had orbitals that polarise easily, or a narrow gap, a start with opposed moments was tried too, and a triplet if that won, if the gap was narrow or, in r²SCAN+rVV10, if one atom had filled and empty levels close together. A molecule with a small gap was tried at other total moments. Other methods began from r²SCAN+rVV10's moments, and on a slab kept an open shell's total. The lowest state is given, and that search can miss a lower one. The values in HSE06-D3(BJ), rev-vdW-DF2 and RPBE are such single points on r²SCAN+rVV10's structures, and not those methods' own minima or saddles. RPBE has no dispersion term, so can put a state that dispersion binds, as it does a large adsorbed molecule, far too high. Short launches in RPBE start each run, seed its spins, and print the charges of r²SCAN+rVV10's orbitals, which they then hold still. Their energies and forces, of which VASP can warn, aren't used. HSE06's exact exchange is on VASP's coarser grid (PRECFOCK = Fast), which by an estimate puts about 1% of such cases off by 0.02 to 0.05 eV, or over 10% of a small value.", "search": "Paths were searched with the potential PET-MAD (PET-MAD-S 1.6, learned from r²SCAN without spin), with D3(BJ) added. From 3 choices of reacting atoms it relaxed 171 poses with the bonds half made, tried to climb from 21 of them to saddles, and drove the bonds from 16 other starts, and found 10 paths, repeats included. 3 of the lowest paths were then tried in DFT. The record gives one that runs downhill from the gas if there is one, and otherwise the lowest, preferring those without side reactions. Each saddle has a negative curvature in DFT, and was followed down on both sides. A lower path, or another reaction altogether, may exist. Any barrier between the gas and the path's start wasn't searched for in DFT. Beside those counts, a second search from 37 new starts, with another learned potential, offered DFT one further path. The lowest product was also sought by a second search, from new starts.", "clusters": "A value “on a cluster” is the slab's in HSE06-D3(BJ), plus the named method's less HSE06-D3(BJ)'s on H20Ge7O2, which is cut from each structure around the reacting atoms, with H on its 13 cut bonds. A gas is its own cluster. Those runs are PySCF's, all-electron and scalar-relativistic (X2C), with density fitting and no counterpoise correction. The functionals are in x2c-TZVPPall with added diffuse functions, and the VV10 and rVV10 terms are evaluated on densities that were converged without them. Whatever the cluster leaves out, such as most of a molecule's binding by dispersion, stays the hybrid's. As a test of the cut, the change from r²SCAN+rVV10 to HSE06-D3(BJ) in the barrier differs by 0.00 eV between cluster and slab, or 0% of that value. In six steps of deposition, ωB97M-V's values on a cluster lay a mean 0.07 eV (6%) from its values on the whole slab in our DFT code, mostly binding more, and 0.19 eV (25%) for one adsorption.", "zero_point_terms": "They are harmonic, from the vibrations of 16 atoms at and around the reacting bonds, with all the others held. DFT's are from central differences of 0.03 Å, which soften the turning of an X–H, so that a free H₂'s or HF's reads up to about 200i cm⁻¹. "}, "known_errors": ["Where 17 saddles from the same search were set against experiments, mostly for small molecules on silicon and metals, r²SCAN+rVV10's energy from the gas was off by 0.38 eV on average (70% of their mean size), and too low in 16. Against seven measured activation energies of eliminations from silanes, halodisilanes and germanes in the gas, r²SCAN+rVV10 with zero-point terms was off by 0.18 eV on average (8%), and missed our mark on the changes between like reactions (0.28 eV off, or about 100% of their mean size). On those molecules ωB97M-V (7%) and CCSD(T) (5%) met our marks. The highest step of one atom's removal didn't predict the measured activation energies of eight whole etches of Si and SiO₂, and missed our mark. Three of those, all by halogens or their atoms, had a stage for which no path to a stable product was found, and the other five were off by 0.8 eV on average (about 80%). These checks, and any counts of repeated searches, are from calculations in our DFT code, another code. The quickest 26 of 28 steps that were searched afresh in both codes had the same sort of outcome, though in one a search found only a part of the path. Their r²SCAN+rVV10 barriers and other energies differed by a mean 0.018 eV (under 2%), and by at most 0.05 eV but for two reaction energies (0.13 and 0.28 eV), whose searches probably found different products. The other 2 weren't compared.", "In a random 44 steps with a whole barrier, a harder search from another seed moved that by a mean 0.04 eV (3%), and lowered no highest saddle by over 0.05 eV, but in two it found only a barrier 0.3 or 0.5 eV (5 or 48%) higher. Of eight with a partial or stray path, it lowered one by 1.05 eV (75% of those barriers' mean). Of 11 with no barrier, it gave a saddle in one. ", "Energies are electronic ones, extrapolated to no smearing, with no zero-point, thermal or entropy terms and no spin–orbit coupling. They hold for this slab and coverage, and the slab's size wasn't varied for this case."], "reacting_bonds": {"mechanism_searched": "The reacting Ge atom gains OH, and the Ge atom from which it parts gains H. The proton goes by way of a second H₂O, which takes it and gives up one of its own.", "site_and_mechanism": "by a relay", "bonds_to_form": ["Ge46–O73", "O76–H74", "Ge40–H77"], "bonds_to_break": ["O73–H74", "O76–H77", "Ge46–Ge40"]}, "outcome": "One saddle was found on the path.", "values": [{"quantity": "barrier", "definition": "The energy of the saddle less that of the path's start.", "eV": {"r²SCAN+rVV10": 2.55, "HSE06-D3(BJ)": 2.75, "rev-vdW-DF2": 2.43, "RPBE": 2.88, "ωB97M-V on a cluster": 2.88}, "agreement": "The slab's 3 methods with dispersion span 0.32 eV, or 13% of r²SCAN+rVV10's value.", "zero_point_term_to_add_eV": {"r²SCAN+rVV10": -0.1}}, {"quantity": "saddle's energy from the gas", "definition": "The energy of the saddle less that of the reactants apart. It's negative where the saddle lies below the gas's level.", "eV": {"r²SCAN+rVV10": 2.01, "HSE06-D3(BJ)": 2.27, "rev-vdW-DF2": 1.95, "RPBE": 2.91, "ωB97M-V on a cluster": 2.41}, "agreement": "The slab's 3 methods with dispersion agree on the sign, and span 0.32 eV, or 16% of r²SCAN+rVV10's value. RPBE, without dispersion, has the same sign as r²SCAN+rVV10.", "zero_point_term_to_add_eV": {"r²SCAN+rVV10": 0.03}}, {"quantity": "reverse barrier", "definition": "The energy of the saddle less that of the path's end.", "eV": {"r²SCAN+rVV10": 1.39, "HSE06-D3(BJ)": 1.5, "rev-vdW-DF2": 1.28, "RPBE": 1.57, "ωB97M-V on a cluster": 1.72}, "agreement": "The slab's 3 methods with dispersion span 0.22 eV, or 16% of r²SCAN+rVV10's value.", "zero_point_term_to_add_eV": {"r²SCAN+rVV10": -0.03}}, {"quantity": "largest rise", "definition": "Each method's own largest rise from one state to a later one, between the reactants and the products, among the states that it calculated. In r²SCAN+rVV10 it's from the path's start to the saddle.", "eV": {"r²SCAN+rVV10": 2.55, "HSE06-D3(BJ)": 2.75, "rev-vdW-DF2": 2.43, "RPBE": 2.91, "ωB97M-V on a cluster": 2.88}, "agreement": "The slab's 3 methods with dispersion span 0.32 eV, or 13% of r²SCAN+rVV10's value.", "zero_point_term_to_add_eV": {"r²SCAN+rVV10": -0.1}}, {"quantity": "adsorption energy", "definition": "The energy of the path's start less that of the reactants apart. It's negative where the gas binds, before it reacts. Only places near the reacting sites were searched.", "eV": {"r²SCAN+rVV10": -0.54, "HSE06-D3(BJ)": -0.47, "rev-vdW-DF2": -0.48, "RPBE": 0.03, "ωB97M-V on a cluster": -0.47}, "agreement": "The slab's 3 methods with dispersion agree on the sign, and span 0.07 eV, or 13% of r²SCAN+rVV10's value.", "zero_point_term_to_add_eV": {"r²SCAN+rVV10": 0.13}}, {"quantity": "reaction energy", "definition": "The energy of the products apart less that of the reactants apart. It's negative where the step releases energy. The surface after was relaxed from this path's end, and may not be in its lowest form.", "eV": {"r²SCAN+rVV10": 0.9, "HSE06-D3(BJ)": 1.04, "rev-vdW-DF2": 0.91, "RPBE": 1.34, "ωB97M-V on a cluster": 0.93}, "agreement": "The slab's 3 methods with dispersion agree on the sign, and span 0.14 eV, or 16% of r²SCAN+rVV10's value. RPBE, without dispersion, has the same sign as r²SCAN+rVV10.", "zero_point_term_to_add_eV": {"r²SCAN+rVV10": 0.0}}, {"quantity": "reaction energy before anything leaves", "definition": "The energy of the path's end less that of the reactants apart.", "eV": {"r²SCAN+rVV10": 0.62, "HSE06-D3(BJ)": 0.77, "rev-vdW-DF2": 0.67, "RPBE": 1.34, "ωB97M-V on a cluster": 0.69}, "agreement": "The slab's 3 methods with dispersion agree on the sign, and span 0.15 eV, or 24% of r²SCAN+rVV10's value. RPBE, without dispersion, has the same sign as r²SCAN+rVV10.", "zero_point_term_to_add_eV": {"r²SCAN+rVV10": 0.06}}, {"quantity": "desorption energy of what leaves", "definition": "The energy of the products apart less that of the path's end. It includes the surface's relaxation afterwards, and no barrier to it was searched for.", "eV": {"r²SCAN+rVV10": 0.28, "HSE06-D3(BJ)": 0.26, "rev-vdW-DF2": 0.24, "RPBE": 0.01, "ωB97M-V on a cluster": 0.24}, "agreement": "The slab's 3 methods with dispersion agree on the sign, and span 0.04 eV, or 14% of r²SCAN+rVV10's value.", "zero_point_term_to_add_eV": {"r²SCAN+rVV10": -0.07}}], "rate_constants": {"about": "log₁₀ of rates in s⁻¹ over one saddle at one site, by harmonic transition-state theory. Each takes its method's energies, and r²SCAN+rVV10's quantum vibrations of the atoms that the zero-point terms cover, with those under 50 cm⁻¹ raised to that. The spread is that of the methods with dispersion. It isn't the whole error, since tunnelling, other paths, anharmonic motion and the other atoms' entropy are left out. None is given where a barrier is too low for the theory, or from a molecule that the method binds by under 3kT. They haven't been checked against measurements, and aren't rates of growth or etching.", "tables": [{"of": "From the path's start over the saddle. The molecule can desorb instead, so this doesn't rank gases by how readily they react.", "rates": [{"celsius": 25, "log10_per_second": {"r²SCAN+rVV10": -30.6, "HSE06-D3(BJ)": -34.0, "rev-vdW-DF2": -28.6, "RPBE": null, "ωB97M-V on a cluster": -36.2}, "spread_in_decades": 7.6}, {"celsius": 250, "log10_per_second": {"r²SCAN+rVV10": -13.4, "HSE06-D3(BJ)": -15.3, "rev-vdW-DF2": -12.3, "RPBE": null, "ωB97M-V on a cluster": -16.6}, "spread_in_decades": 4.3}, {"celsius": 600, "log10_per_second": {"r²SCAN+rVV10": -4.3, "HSE06-D3(BJ)": -5.5, "rev-vdW-DF2": -3.6, "RPBE": null, "ωB97M-V on a cluster": -6.2}, "spread_in_decades": 2.6}]}, {"of": "Backwards from the path's end over the saddle. The molecule can desorb instead, so this doesn't rank gases by how readily they react.", "rates": [{"celsius": 25, "log10_per_second": {"r²SCAN+rVV10": -11.6, "HSE06-D3(BJ)": -13.5, "rev-vdW-DF2": -9.7, "RPBE": null, "ωB97M-V on a cluster": -17.2}, "spread_in_decades": 7.5}, {"celsius": 250, "log10_per_second": {"r²SCAN+rVV10": -2.0, "HSE06-D3(BJ)": -3.1, "rev-vdW-DF2": -1.0, "RPBE": null, "ωB97M-V on a cluster": -5.2}, "spread_in_decades": 4.2}]}]}, "notes": ["A separate search over sites and conformers found no product of this equation alone that lies more than 0.05 eV below this path's."], "states": {"about": "All of these are r²SCAN+rVV10's, unless a key names another method. An atom's number is its place in the cell, and a bonded neighbour is any atom within about 1.3 times the sum of the covalent radii, which at a saddle can be a mere contact. Energies count from the surface before the step, with any arriving gas far away. An imaginary wavenumber is from DFT's curvature along a direction that the optimiser's model gave, so its size is roughly a lower limit. Stiff vibrations are the harmonic ones above 1300 cm⁻¹, of the atoms around the reacting bonds alone. A slab's gap and edges are those of the whole thin slab at its k-points, surface states and underside included, so they aren't the material's own. Those points omit Γ, so they can overstate even the slab's gap, and serve only to compare states. Where a molecule has no bound empty level, its LUMO is a state of its box. The dipole is the whole cell's, and is positive where its positive end is on top. Bader's charges are left out where their basins were doubtful, and on a slab with covalent bonds between like atoms, where their signs can mislead. Hirshfeld's are on another scale, and are usually several times smaller. ", "in_order": [{"state": "the surface before the step", "is": "a minimum", "lengths_Å": {"Ge46–Ge40": 2.44}, "stiff_vibrations_per_cm": [2039, 2061, 2065], "bonded_neighbours_Å": {"Ge40": "Ge46 2.44, Ge50 2.44, Ge49 2.44, Ge31 2.44", "Ge46": "H64 1.54, Ge40 2.44, Ge39 2.44, Ge37 2.44"}, "hirshfeld_charges_e": {"Ge40": 0.0, "Ge46": 0.06}, "gap_eV": {"r²SCAN+rVV10": 1.49, "HSE06-D3(BJ)": 1.82}, "band_edges_from_the_vacuum_eV": {"r²SCAN+rVV10": {"highest_filled": -4.69, "lowest_empty": -3.21}, "HSE06-D3(BJ)": {"highest_filled": -4.86, "lowest_empty": -3.04}}, "dipole_e_Å": 0.0}, {"state": "the first arriving gas", "is": "a molecule of H₂O", "lengths_Å": {"O73–H74": 0.96}, "stiff_vibrations_per_cm": [1629, 3778, 3882], "bonded_neighbours_Å": {"O73": "H74 0.96, H75 0.96", "H74": "O73 0.96"}, "hirshfeld_charges_e": {"O73": -0.31, "H74": 0.15}, "homo_lumo_gap_eV": {"r²SCAN+rVV10": 7.19, "HSE06-D3(BJ)": 7.95}}, {"state": "the second arriving gas", "is": "a molecule of H₂O", "lengths_Å": {"O76–H77": 0.96}, "stiff_vibrations_per_cm": [1629, 3778, 3882], "bonded_neighbours_Å": {"O76": "H77 0.96, H78 0.96", "H77": "O76 0.96"}, "hirshfeld_charges_e": {"O76": -0.31, "H77": 0.15}, "homo_lumo_gap_eV": {"r²SCAN+rVV10": 7.19, "HSE06-D3(BJ)": 7.95}}, {"state": "the path's start", "is": "a minimum", "energy_eV": -0.54, "lengths_Å": {"Ge46–O73": 3.45, "O76–H74": 1.83, "Ge40–H77": 3.51, "O73–H74": 0.98, "O76–H77": 0.97, "Ge46–Ge40": 2.44}, "bonded_neighbours_Å": {"Ge40": "Ge46 2.44, Ge50 2.44, Ge49 2.44, Ge31 2.45", "Ge46": "H64 1.54, Ge39 2.43, Ge40 2.44, Ge37 2.44", "O73": "H75 0.96, H74 0.98", "H74": "O73 0.98", "O76": "H78 0.96, H77 0.97", "H77": "O76 0.97"}, "hirshfeld_charges_e": {"Ge40": 0.01, "Ge46": 0.06, "O73": -0.28, "H74": 0.1, "O76": -0.24, "H77": 0.13}, "gap_eV": {"r²SCAN+rVV10": 1.49, "HSE06-D3(BJ)": 1.82}, "dipole_e_Å": 0.08}, {"state": "the saddle", "is": "a saddle", "energy_eV": 2.01, "lengths_Å": {"Ge46–O73": 1.91, "O76–H74": 1.04, "Ge40–H77": 1.8, "O73–H74": 1.45, "O76–H77": 1.31, "Ge46–Ge40": 3.2}, "angles_deg": {"H74–O73–Ge46": 100, "Ge40–Ge46–O73": 76, "O73–H74–O76": 149, "H77–O76–H74": 89, "O76–H77–Ge40": 160, "Ge46–Ge40–H77": 52}, "imaginary_wavenumber_per_cm": 1080, "stiff_vibrations_per_cm": [1376, 1531, 1923, 1933, 2053, 2491, 3621, 3761], "bonded_neighbours_Å": {"Ge40": "H77 1.80, Ge50 2.44, Ge49 2.45, Ge31 2.47", "Ge46": "H64 1.57, O73 1.91, Ge37 2.40, Ge39 2.48", "O73": "H75 0.97, Ge46 1.91", "H74": "O76 1.04", "O76": "H78 0.97, H74 1.04", "H77": "Ge40 1.80"}, "hirshfeld_charges_e": {"Ge40": -0.03, "Ge46": 0.18, "O73": -0.26, "H74": 0.11, "O76": -0.17, "H77": 0.03}, "gap_eV": {"r²SCAN+rVV10": 1.42, "HSE06-D3(BJ)": 1.77}, "dipole_e_Å": 0.27}, {"state": "the path's end", "is": "a minimum", "energy_eV": 0.62, "lengths_Å": {"Ge46–O73": 1.84, "O76–H74": 0.97, "Ge40–H77": 1.54, "O73–H74": 1.88, "O76–H77": 4.49, "Ge46–Ge40": 3.52}, "stiff_vibrations_per_cm": [1632, 1979, 2060, 2076, 2082, 3561, 3762, 3840], "bonded_neighbours_Å": {"Ge40": "H77 1.54, Ge31 2.40, Ge50 2.41, Ge49 2.41", "Ge46": "H64 1.56, O73 1.84, Ge37 2.45, Ge39 2.45", "O73": "H75 0.97, Ge46 1.84", "H74": "O76 0.97", "O76": "H78 0.96, H74 0.97", "H77": "Ge40 1.54"}, "hirshfeld_charges_e": {"Ge40": 0.05, "Ge46": 0.22, "O73": -0.27, "H74": 0.1, "O76": -0.31, "H77": -0.08}, "gap_eV": {"r²SCAN+rVV10": 1.55, "HSE06-D3(BJ)": 1.88}, "dipole_e_Å": -0.08}, {"state": "the surface after the step", "is": "a minimum", "lengths_Å": {"Ge46–O73": 1.82, "Ge40–H77": 1.54, "Ge46–Ge40": 3.48}, "stiff_vibrations_per_cm": [1971, 2055, 2081, 2085, 3799], "bonded_neighbours_Å": {"Ge40": "H77 1.54, Ge31 2.40, Ge50 2.41, Ge49 2.41", "Ge46": "H64 1.56, O73 1.82, Ge39 2.45, Ge37 2.46", "O73": "H75 0.96, Ge46 1.82", "H77": "Ge40 1.54"}, "hirshfeld_charges_e": {"Ge40": 0.06, "Ge46": 0.21, "O73": -0.3, "H77": -0.08}, "gap_eV": {"r²SCAN+rVV10": 1.55, "HSE06-D3(BJ)": 1.88}, "band_edges_from_the_vacuum_eV": {"r²SCAN+rVV10": {"highest_filled": -4.56, "lowest_empty": -3.01}, "HSE06-D3(BJ)": {"highest_filled": -4.73, "lowest_empty": -2.84}}, "dipole_e_Å": 0.11}, {"state": "the leaving gas", "is": "a molecule of H₂O", "lengths_Å": {"O76–H74": 0.96}, "stiff_vibrations_per_cm": [1632, 3777, 3880], "bonded_neighbours_Å": {"H74": "O76 0.96", "O76": "H78 0.96, H74 0.96"}, "hirshfeld_charges_e": {"H74": 0.15, "O76": -0.31}, "homo_lumo_gap_eV": {"r²SCAN+rVV10": 7.2, "HSE06-D3(BJ)": 7.96}}]}, "structures": {"about": "Positions in Å of the reacting groups and the atoms that hold them, with the vacuum along +z. The minima and saddles are r²SCAN+rVV10's. The slab is periodic in its plane, so two bonded atoms may be printed a cell apart.", "the path's start": "Ge31 6.00 8.08 11.64; Ge37 2.01 8.09 14.09; Ge39 4.00 4.62 14.04; Ge40 5.99 8.09 14.10; Ge46 4.00 6.91 14.86; Ge49 8.01 6.92 14.81; Ge50 6.03 10.41 14.87; H64 4.01 6.79 16.40; O73 3.99 9.40 17.25; H74 4.76 8.91 17.60; H75 3.23 9.01 17.70; O76 6.30 8.11 18.17; H77 6.72 7.56 17.49; H78 6.95 8.80 18.34", "the saddle": "Ge31 5.98 8.03 11.70; Ge37 1.90 8.16 14.01; Ge39 3.98 4.58 14.15; Ge40 5.91 7.94 14.16; Ge46 3.21 6.64 15.30; Ge49 8.13 7.03 14.70; Ge50 5.99 10.28 14.86; H64 2.15 5.95 16.22; O73 3.91 7.61 16.78; H74 5.11 6.85 17.06; H75 3.23 7.57 17.46; O76 5.89 6.24 16.71; H77 5.74 6.77 15.52; H78 6.75 6.59 16.99", "the path's end": "Ge31 6.09 8.12 11.51; Ge37 1.92 8.06 14.13; Ge39 3.95 4.54 14.16; Ge40 6.07 8.12 13.92; Ge46 3.32 6.54 15.44; Ge49 7.95 6.90 14.82; Ge50 5.95 10.34 14.83; H64 2.37 6.02 16.55; O73 4.60 7.35 16.48; H74 5.78 6.16 17.33; H75 4.20 7.57 17.33; O76 6.18 5.48 17.90; H77 4.76 7.33 14.07; H78 7.07 5.81 18.08"}, "run_times": ["search for the step's paths with the learned potential PET-MAD and D3(BJ) (78 atoms): 2,682 s on 16 vCPUs (AMD EPYC).", "starts for a second search with the learned potential PET-MAD and D3(BJ) (78 atoms): 168 s on 8 vCPUs (AMD EPYC).", "searches for saddles and their ends with a learned potential, and not DFT (78 atoms): 72 s on one shared H100.", "single points on a second search's paths with the learned potential PET-MAD and D3(BJ) (78 atoms): 35 s on 4 vCPUs (Intel Xeon).", "search for the lowest product with the learned potential PET-MAD and D3(BJ), 2 runs (75 to 78 atoms): 220 to 340 s each on 16 vCPUs (AMD EPYC).", "first guesses at the step's saddles with the learned potential PET-MAD and D3(BJ) (75 atoms): 177 s on 16 vCPUs (AMD EPYC).", "relaxations with a learned potential, and not DFT (75 atoms): 37 s on one shared H100.", "checks of the proposed structures with the learned potential PET-MAD and D3(BJ) (75 atoms): 22 s on 8 vCPUs (Intel Xeon).", "single points of a molecule or a capped cluster in HSE06-D3(BJ), ωB97M-V, r²SCAN+rVV10, in a triple-zeta basis, in PySCF, 5 runs (23 to 29 atoms): 204 to 383 s each on 16 vCPUs (AMD EPYC).", "single points of a molecule or a capped cluster in HSE06-D3(BJ), ωB97M-V, r²SCAN+rVV10, in a triple-zeta basis, in PySCF, 2 runs (3 atoms): 11 to 12 s each on 8 vCPUs (AMD EPYC, Intel Xeon)."]}